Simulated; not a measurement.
{"material": "amorphous SiO₂/largely crystalline HfO₂ with an oxide layer of 50% Mg and 50% W, at 3.6×10¹⁴ cations/cm²", "family": "thinner and thicker dipole layers between amorphous silica and largely crystalline hafnia", "design": {"dopant": "Mg", "codopant": "W", "share": 50, "cations": 4}, "added_cations_1e14_per_cm2": {"Mg": 1.81, "W": 1.81}, "method": "Learned potentials made this structure. NEP89 quenched the two films, and PET-MAD relaxed them, and then, with every mass set to 25 u, melted the middle of the stack at 5000 K, held it at 3200 K for 4.5 ps, cooled it to 1400 K in 9 ps and then to 100 K, and relaxed it. r²SCAN at 500 eV (PAW, Γ point, dipole correction) then relaxed it for up to 12 steps, towards 0.12 eV/Å. Atoms tagged 0 stayed where the potentials put them, and those tagged 2 moved as one body. The undoped stacks' and crystalline oxides' values were calculated beforehand in the DFT code, with the same PAW files. A threshold shift is the vacuum step of a blank, which is the same stack with a layer of HfO₂, less this stack's. The blank's layer has as many cations as this one. What HSE06 adds to the blank is taken from a blank with eight. No cell was tested for whether bonds still join the silica to the hafnia.", "check_against_measurements": "At this dose the method failed its check. With La, Al and Y, mean shifts from the blank were 0.165 V off, where predicting no shift gives 0.166, though the three came out in the measured order. From the stack with no layer, which wasn't the check's zero, they were 0.05 V off. The measured values were interpolated or scaled from other doses, and the other elements and quantities are unchecked at this one. Measured with Mg alone, in other stacks: −0.2 V (Ritzenthaler et al., ICICDT 2015) and −0.5 V (Sato et al., VLSI Symposium 2008), both at unknown doses. No measured shift was compared for W.", "limits": "There is no silicon channel, gate metal or fixed charge, and the layer was put at the interface by hand. The potentials have no explicit long-range electrostatics. PET-MAD's energies favour large dipoles more than r²SCAN's do, so it probably exaggerates differences between layers. The slab's free faces can set its gap. The melt's height is fixed by an assumed volume for each oxide, which the added thickness mostly repeats.", "note": "This is one small glass. Its step scatters from glass to glass by 0.6 to 1.2 V, depending on the layer, so only the mean of many is a prediction. A state's shares are as the DFT code divides it among the atoms, and another division would give other shares.", "zero_of_the_shifts": "The blank only adds HfO₂ to HfO₂, which should shift nothing, yet its vacuum step lies 0.21 ± 0.05 V from that of the stack with no layer, for an unknown cause. So the zero of these shifts is unsure by about that much, and those from the blank were mostly more negative than the measured ones.", "threshold_shift_of_all_cells_V": {"mean": -0.209, "standard_error": 0.069, "cells": 128, "mean_from_the_stack_with_no_layer": 0.004}, "r2SCAN": {"vacuum_step_hafnia_less_silica_eV": -1.081, "slab_gap_eV": 3.367, "highest_filled_state_shares": {"O": 0.95, "Si": 0.0, "Hf": 0.05, "W": 0.0, "Mg": 0.0}, "lowest_empty_state_shares": {"O": 0.38, "Si": 0.03, "Hf": 0.03, "W": 0.57, "Mg": 0.0}, "threshold_shift_V": -0.333, "largest_force_left_eV_per_angstrom": 0.088, "dopants": {"Mg": {"effective_coordination_number": 4.11, "oxygen_bond_angstrom": 2.025, "share_of_its_oxygens_on_Si": 0.57, "share_of_its_oxygens_on_Hf": 0.57}, "W": {"effective_coordination_number": 4.57, "oxygen_bond_angstrom": 1.848, "share_of_its_oxygens_on_Si": 0.36, "share_of_its_oxygens_on_Hf": 0.55}}, "Si_O_Si_bridges": 42, "oxygens_on_one_Si": 12, "O_O_bonds": 0}, "structure_from_the_learned_potentials": {"cell_angstrom": [10.5, 10.5, 28.0], "elements": "O O O O O Si Si Si Si O Si Si O O O O O O O O Si Si O O Si Si O O O O Si O O Si Si O O Si O O Si Si Si Si O Si O O O O O O Si Si O O O Si O O O O O Si O O O O O Si O O Hf O Hf Hf Hf Hf O O O O O O O O O O O Hf O O O O O O O O O O O O O O Hf Hf Hf O O O O O Hf Hf Hf O O O O O Hf Hf Hf Hf Hf Hf O Hf O Hf Hf O O O O O Hf Hf O O Hf O O O O O O W O Mg O Mg W O O O", "tags": "011010011110010011100101011000111100001111111011100001110000000000111001221111211121211221222121121212211212212121211212122122221122111121222112111111111111", "positions_angstrom": [[1.5, 6.109, 8.695], [8.921, 3.59, 10.247], [1.526, 9.402, 12.165], [9.453, 1.032, 5.368], [3.326, 7.39, 15.206], [4.208, 8.184, 6.374], [9.647, 2.476, 6.163], [7.653, 7.523, 15.989], [0.165, 8.742, 11.583], [3.976, 9.249, 10.805], [7.461, 4.044, 9.683], [3.072, 6.487, 8.562], [7.533, 4.379, 8.065], [9.406, 9.72, 11.89], [8.498, 3.562, 5.75], [2.8, 2.696, 7.688], [2.168, 1.407, 9.974], [1.077, 3.699, 10.675], [5.751, 7.33, 11.647], [9.347, 2.106, 7.726], [7.524, 4.675, 6.478], [10.146, 4.485, 10.828], [7.769, 8.031, 7.807], [2.508, 1.92, 12.442], [6.704, 9.218, 7.837], [0.166, 6.94, 9.07], [8.205, 8.361, 17.309], [3.265, 4.152, 5.603], [8.193, 6.123, 6.094], [9.105, 8.671, 5.567], [1.468, 2.214, 11.253], [5.556, 2.684, 12.662], [9.073, 0.609, 9.842], [6.408, 1.944, 11.516], [9.963, 10.041, 5.88], [0.976, 9.902, 5.36], [5.645, 8.907, 6.652], [2.952, 1.328, 8.552], [7.867, 1.439, 12.033], [0.038, 1.598, 11.725], [6.629, 6.002, 12.041], [4.208, 7.616, 11.242], [9.206, 0.758, 11.429], [5.233, 3.786, 13.838], [9.896, 5.85, 9.972], [2.338, 2.895, 6.131], [5.576, 0.53, 16.384], [3.728, 6.697, 10.016], [6.869, 5.251, 10.599], [3.351, 7.867, 7.727], [0.69, 3.065, 5.999], [9.98, 10.101, 7.502], [4.397, 5.188, 6.242], [5.005, 10.229, 9.957], [5.98, 9.166, 9.279], [5.766, 5.166, 13.157], [5.934, 4.643, 6.038], [2.359, 10.478, 5.976], [3.961, 5.355, 7.81], [3.424, 9.337, 5.554], [2.252, 0.192, 7.608], [2.692, 1.472, 5.381], [4.458, 0.77, 8.816], [8.807, 7.499, 6.7], [10.143, 7.243, 7.564], [4.354, 6.725, 5.627], [0.291, 8.273, 10.006], [8.032, 6.339, 12.737], [6.53, 2.757, 10.101], [9.003, 0.622, 8.284], [7.481, 0.161, 7.854], [10.03, 4.768, 12.403], [3.958, 5.056, 22.211], [5.108, 3.305, 22.636], [9.656, 8.364, 18.744], [5.267, 2.583, 16.995], [0.37, 5.068, 18.408], [2.451, 8.503, 18.452], [10.358, 3.315, 22.64], [1.018, 7.005, 19.058], [9.21, 4.737, 14.924], [3.312, 1.975, 16.537], [2.666, 3.313, 22.586], [1.025, 6.108, 14.384], [5.428, 5.056, 20.822], [5.874, 3.213, 15.208], [3.548, 6.836, 18.414], [5.427, 8.558, 20.819], [10.354, 10.314, 22.634], [2.964, 5.438, 15.597], [7.912, 10.312, 22.585], [7.954, 8.562, 20.628], [5.429, 1.56, 20.817], [6.286, 3.75, 18.59], [2.663, 10.31, 22.582], [7.23, 6.032, 16.415], [7.666, 1.741, 17.538], [2.707, 1.565, 20.627], [8.878, 7.394, 14.915], [2.705, 8.564, 20.622], [0.57, 8.984, 17.459], [5.105, 10.309, 22.632], [5.103, 6.807, 22.634], [6.414, 8.557, 15.665], [1.832, 7.883, 13.74], [1.293, 10.315, 21.109], [2.405, 1.774, 18.372], [7.956, 5.061, 20.63], [10.354, 6.811, 22.636], [3.29, 7.369, 12.499], [7.911, 6.815, 22.585], [3.651, 10.362, 14.099], [6.547, 3.309, 21.11], [9.241, 1.789, 18.671], [1.296, 3.315, 21.111], [6.345, 10.199, 19.037], [6.228, 6.419, 19.02], [7.958, 1.564, 20.629], [9.057, 10.292, 18.769], [7.915, 3.312, 22.586], [4.468, 5.153, 18.798], [3.956, 8.558, 22.208], [9.206, 8.562, 22.213], [7.602, 5.24, 18.179], [6.542, 6.808, 21.11], [9.209, 5.061, 22.214], [2.662, 6.814, 22.578], [3.961, 1.558, 22.21], [9.23, 3.844, 18.306], [7.216, 10.262, 17.372], [6.544, 10.31, 21.11], [0.177, 8.564, 20.823], [4.41, 4.768, 16.809], [3.62, 3.978, 14.232], [1.48, 5.053, 16.83], [1.199, 3.282, 19.05], [9.21, 1.564, 22.214], [4.529, 9.409, 15.556], [0.179, 1.567, 20.823], [2.707, 5.058, 20.625], [1.292, 6.812, 21.106], [0.087, 7.468, 12.575], [3.4, 9.512, 17.093], [0.177, 5.063, 20.821], [9.029, 0.001, 15.804], [0.922, 9.142, 14.989], [0.414, 1.302, 17.515], [9.618, 5.965, 13.83], [5.518, 0.614, 11.199], [2.788, 1.855, 14.504], [3.938, 3.068, 18.72], [3.118, 0.028, 12.23], [0.256, 10.491, 16.02], [1.898, 10.398, 19.124], [0.962, 1.24, 14.988], [9.252, 6.375, 18.507]]}, "structure_after_r2SCAN": {"cell_angstrom": [10.5, 10.5, 28.0], "elements": "O O O O O Si Si Si Si O Si Si O O O O O O O O Si Si O O Si Si O O O O Si O O Si Si O O Si O O Si Si Si Si O Si O O O O O O Si Si O O O Si O O O O O Si O O O O O Si O O Hf O Hf Hf Hf Hf O O O O O O O O O O O Hf O O O O O O O O O O O O O O Hf Hf Hf O O O O O Hf Hf Hf O O O O O Hf Hf Hf Hf Hf Hf O Hf O Hf Hf O O O O O Hf Hf O O Hf O O O O O O W O Mg O Mg W O O O", "tags": "011010011110010011100101011000111100001111111011100001110000000000111001221111211121211221222121121212211212212121211212122122221122111121222112111111111111", "positions_angstrom": [[1.5, 6.109, 8.695], [8.893, 3.629, 10.267], [1.498, 9.464, 12.026], [9.453, 1.032, 5.368], [3.273, 7.548, 15.123], [4.208, 8.184, 6.374], [9.647, 2.476, 6.163], [7.58, 7.658, 15.765], [0.121, 8.796, 11.502], [3.968, 9.268, 10.76], [7.443, 4.064, 9.673], [3.072, 6.487, 8.562], [7.533, 4.379, 8.065], [9.37, 9.762, 11.875], [8.498, 3.562, 5.75], [2.8, 2.696, 7.688], [2.151, 1.403, 9.961], [1.05, 3.732, 10.582], [5.772, 7.402, 11.584], [9.347, 2.106, 7.726], [7.524, 4.675, 6.478], [10.132, 4.522, 10.809], [7.769, 8.031, 7.807], [2.498, 2.021, 12.363], [6.704, 9.218, 7.837], [0.167, 6.954, 9.059], [8.102, 8.523, 17.077], [3.265, 4.152, 5.603], [8.193, 6.123, 6.094], [9.105, 8.671, 5.567], [1.437, 2.272, 11.195], [5.508, 2.728, 12.6], [9.057, 0.639, 9.838], [6.394, 1.974, 11.494], [9.963, 10.041, 5.88], [0.976, 9.902, 5.36], [5.645, 8.907, 6.652], [2.952, 1.328, 8.552], [7.854, 1.497, 12.03], [0.023, 1.646, 11.695], [6.638, 6.064, 11.959], [4.213, 7.648, 11.211], [9.186, 0.806, 11.423], [5.203, 3.877, 13.739], [9.881, 5.883, 9.958], [2.338, 2.895, 6.131], [5.491, 0.649, 16.154], [3.745, 6.699, 10.003], [6.835, 5.299, 10.525], [3.351, 7.867, 7.727], [0.69, 3.065, 5.999], [9.98, 10.101, 7.502], [4.397, 5.188, 6.242], [5.02, 10.233, 9.946], [5.992, 9.166, 9.279], [5.756, 5.235, 13.052], [5.934, 4.643, 6.038], [2.359, 10.478, 5.976], [3.961, 5.355, 7.81], [3.424, 9.337, 5.554], [2.252, 0.192, 7.608], [2.692, 1.472, 5.381], [4.458, 0.77, 8.816], [8.807, 7.499, 6.7], [10.143, 7.243, 7.564], [4.354, 6.725, 5.627], [0.234, 8.325, 9.934], [8.057, 6.344, 12.635], [6.516, 2.774, 10.076], [9.003, 0.622, 8.284], [7.481, 0.161, 7.854], [10.09, 4.795, 12.389], [3.855, 5.227, 21.971], [5.005, 3.476, 22.396], [9.534, 8.522, 18.527], [5.224, 2.697, 16.863], [0.26, 5.221, 18.197], [2.336, 8.668, 18.212], [10.255, 3.486, 22.4], [0.902, 7.159, 18.818], [9.246, 4.86, 14.909], [3.255, 2.104, 16.348], [2.563, 3.484, 22.346], [1.033, 6.232, 14.311], [5.326, 5.227, 20.582], [5.87, 3.336, 15.104], [3.431, 6.982, 18.176], [5.325, 8.729, 20.579], [10.252, 10.485, 22.394], [2.932, 5.576, 15.449], [7.81, 10.483, 22.345], [7.852, 8.733, 20.388], [5.326, 1.73, 20.577], [6.212, 3.883, 18.463], [2.56, 10.481, 22.342], [7.135, 6.177, 16.192], [7.533, 1.905, 17.332], [2.604, 1.736, 20.387], [8.86, 7.512, 14.756], [2.603, 8.734, 20.382], [0.455, 9.149, 17.248], [5.002, 10.48, 22.392], [5.0, 6.978, 22.394], [6.34, 8.654, 15.377], [1.813, 8.026, 13.642], [1.191, 10.486, 20.869], [2.304, 1.929, 18.147], [7.854, 5.232, 20.39], [10.251, 6.982, 22.396], [3.287, 7.397, 12.458], [7.809, 6.986, 22.345], [3.53, 10.38, 13.933], [6.444, 3.48, 20.87], [9.125, 1.957, 18.454], [1.194, 3.486, 20.871], [6.228, 10.372, 18.797], [6.128, 6.577, 18.781], [7.855, 1.735, 20.389], [8.942, 10.456, 18.527], [7.812, 3.483, 22.346], [4.359, 5.315, 18.595], [3.853, 8.729, 21.968], [9.103, 8.732, 21.973], [7.501, 5.381, 17.955], [6.44, 6.979, 20.87], [9.106, 5.232, 21.974], [2.559, 6.984, 22.338], [3.858, 1.729, 21.97], [9.122, 3.997, 18.078], [7.124, 10.422, 17.144], [6.442, 10.481, 20.87], [0.075, 8.734, 20.583], [4.397, 4.897, 16.628], [3.597, 4.095, 14.104], [1.48, 5.17, 16.706], [1.093, 3.44, 18.823], [9.107, 1.735, 21.974], [4.461, 9.5, 15.384], [0.076, 1.738, 20.583], [2.604, 5.229, 20.385], [1.189, 6.983, 20.866], [0.087, 7.513, 12.478], [3.306, 9.702, 16.901], [0.075, 5.234, 20.581], [8.927, 0.182, 15.554], [0.814, 9.29, 14.802], [0.302, 1.467, 17.296], [9.637, 6.049, 13.759], [5.543, 0.618, 11.179], [2.736, 1.946, 14.37], [3.843, 3.221, 18.528], [3.043, 0.122, 12.08], [0.148, 10.657, 15.812], [1.785, 10.562, 18.895], [0.874, 1.389, 14.778], [9.125, 6.534, 18.283]]}, "run_times": ["melt and quench of 2 cells with the learned potential PET-MAD, 64 runs (156 atoms): 2,168 to 6,032 s each on 4 vCPUs (AMD EPYC, Intel Xeon).", "r²SCAN relaxation, 128 runs (156 atoms): 76 to 901 s each on 16 vCPUs (AMD EPYC, Intel Xeon).", "HSE06 single point, 4 runs (156 atoms): 387 to 695 s each on 16 vCPUs (AMD EPYC)."]}